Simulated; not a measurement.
{"formula": "Pd8InAl2", "space_group": "C2/m", "property": "orbital make-up of the electronic states", "method": {"name": "r²SCAN, with Löwdin's projections of the states", "program": "our DFT code", "known_error": "In our tests on 61 crystals, our DFT code and VASP agreed within 0.05 eV on a centre and 1 point on a share nine times in ten, but another choice of orbitals often changes a share by 10 to 60% of itself, and typically moves a centre by 0.1 eV, or by 0.3 for an early metal's d and 0.7 for a metal's p."}, "notes": ["Our DFT code projects the states on free atoms' orbitals, made orthogonal by Löwdin's method, and our own script averages over energy, so counts and shares are approximate.", "A shell's centre is the mean energy of the middle 80% of its filled states, over all its element's atoms, and its marks are the means around their 10% and 90% points. Its count includes its share of the bonds, so a formally empty shell has one too.", "Energies are from the Fermi level, and states are counted down to −12 eV, or −17 for In 5s, In 5p and Al 3p. A shell may have gaps between its marks, so its centre is a mean and needn't be a level. Weight in a distant band can pull a mark far out, and the centre too.", "Densities of states are of both spins, and are converged to about 5%, except beside narrow peaks and in dips. Those at the Fermi level are averaged over about 0.1 eV, so beside a steep edge they take in its tail.", "The rest of the states lies in shells that aren't named, such as most elements' outer s, or in no orbital, as between the atoms. Most metals' empty p shells aren't projected on, so their neighbours' counts and shares take in part of that weight.", "These states are calculated without spin–orbit coupling, which would split In 5p."], "structure": {"cell": {"a": 13.724, "b": 4.072, "c": 6.291, "beta": 109.26}, "sites": [["Pd", "4i", 0.1056, 0, 0.4734], ["Pd", "4i", 0.1796, 0, 0.931], ["Pd", "4i", 0.3421, 0, 0.7719], ["Pd", "4i", 0.4583, 0, 0.2713], ["In", "2a", 0, 0, 0], ["Al", "4i", 0.283, 0, 0.3406]], "relaxed_in": "r²SCAN", "starting_structure": "a calculated one from the Alexandria database"}, "values": {"filled_shells": {"Pd 4d": {"electrons_per_atom": 9.4, "centre_eV": -2.94, "lower_mark_eV": -4.9, "upper_mark_eV": -1.1}, "In 5s": {"electrons_per_atom": 1.1, "centre_eV": -6.32, "lower_mark_eV": -7.9, "upper_mark_eV": -1.7}, "In 5p": {"electrons_per_atom": 2.0, "centre_eV": -3.55, "lower_mark_eV": -5.8, "upper_mark_eV": -0.7}, "Al 3p": {"electrons_per_atom": 2.0, "centre_eV": -4.04, "lower_mark_eV": -6.4, "upper_mark_eV": -1.0}}, "states_at_the_fermi_level_per_eV_per_atom": 0.35, "mean_states_per_eV_per_atom_in_ranges_from_the_fermi_level": {"−1.5 to 0 eV": 0.88, "−0.3 to 0 eV": 0.33, "0 to 0.3 eV": 0.36, "0 to 1.5 eV": 0.33}, "shares_at_the_fermi_level_percent": {"Pd 4d": 53, "Al 3p": 16, "In 5p": 9, "In 5s": 2, "the rest": 20}, "states_at_the_fermi_level_per_eV_per_atom_of_its_element": {"Pd 4d": 0.26, "In 5s": 0.081, "In 5p": 0.34, "Al 3p": 0.31}}, "ground_state": {"method": "r²SCAN", "program": "our DFT code", "energy_above_hull_meV_per_atom": 29, "magnetic_order": "none"}, "notes_on_the_results": {"notes": ["Within 1.5 eV of the Fermi level the density of states, per eV and atom and averaged over about 0.1 eV, is highest (1.62) at the lower end of that range. Within 1.5 eV of the Fermi level it is lowest (0.27) at the upper end of that range."]}, "run_times": {"this_property": ["Our DFT code, r²SCAN single point with density of states (11 atoms, 486 k-points, 3,179-point k-mesh for the density of states): 61 s on 16 vCPUs (AMD EPYC)."]}}